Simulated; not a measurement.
{"formula": "Ca3Al2Si3O12", "space_group": "Ia-3d", "property": "relaxed structure and ground state", "method": {"name": "optB88-vdW", "program": "VASP 6.6.1", "in_general": "The crystal is relaxed with density functional theory in VASP, a plane-wave PAW code, using optB88-vdW, a nonlocal van der Waals functional, with spin. DFT starts from a learned potential's guess (PET-MAD or PET-OMat) where that lies near the starting structure, and from the starting structure too where the guess goes far. A few collinear magnetic orders are tried wherever a moment survives, and the relaxation keeps the starting symmetry unless such an order lowers it. All this is at 0 K, for perfectly ordered crystals, without zero-point energy, spin–orbit coupling or a Hubbard U. VASP gives the energies, forces and stresses, and our own optimiser moves the atoms and the cell, with the stress corrected for the finite cutoff."}, "structure": {"cell": {"a": 11.901}, "sites": [["Ca", "24c", 0.125, 0, 0.25], ["Al", "16a", 0, 0, 0], ["Si", "24d", 0.375, 0, 0.25], ["O", "96h", 0.0378, 0.0458, 0.6512]], "relaxed_in": "optB88-vdW", "starting_structure": "a measured one from the Crystallography Open Database", "before_relaxation": {"space_group": "Ia-3d", "cell": {"a": 11.847}, "sites": [["Ca", "24c", 0.125, 0, 0.25], ["Al", "16a", 0, 0, 0], ["Si", "24d", 0.375, 0, 0.25], ["O", "96h", 0.0382, 0.0453, 0.6514]]}}, "values": {"volume_Å3_per_atom": 10.54, "density_g_per_cm3": 3.55, "formation_energy_eV_per_atom": -3.316, "band_gap_eV": 5.19, "least_direct_gap_eV": 5.19, "magnetic_order": "none"}, "measured": ["Measured at 293 K: a = 11.847 Å (Geiger and Armbruster, American Mineralogist 82, 740, 1997; COD 9001868). The relaxed volume is 1.4% larger. In the measured cell, the relaxed fractional coordinates put every atom within 0.01 Å of its measured place."], "notes_on_the_results": {"notes": ["Relaxed Ca₃Al₂Si₃O₁₂: space group Ia-3d, 80 atoms in the primitive cell, 10.54 Å³ per atom, 3.55 g/cm³", "Neighbours: Ca has 8 O (4 at 2.33 and 4 at 2.49 Å). Al has 6 O at 1.93 Å [AlO₆ octahedron]. Si has 4 O at 1.66 Å [SiO₄ tetrahedron, angles 103 to 113°]. O has 1 Si at 1.66 Å, 1 Al at 1.93 Å (Si–O–Al 135°) and 2 Ca at 2.33 and 2.49 Å. The shortest Ca–Si distance is 2.98 Å, Ca–Al 3.33 Å, Al–Si 3.33 Å, Ca–Ca 3.64 Å and Si–Si 3.64 Å.", "Formation energy: −3.316 eV per atom, from fcc Ca (space group Fm-3m), fcc Al (space group Fm-3m), Si (space group Fd-3m) and O₂ molecules.", "Magnetism: no moments survive from a start with parallel spins.", "Band gap (optB88-vdW): 5.19 eV, direct, at Γ."]}, "run_times": {"this_calculation": ["The learned potential PET-MAD, first guess at the structure, which DFT may not use (80 atoms): 11 s on 4 vCPUs (Intel Xeon).", "VASP, optB88-vdW single point, 2 runs (80 atoms): 4.6 min (3×3×3 k-mesh) and 4.8 min (2×2×2 k-mesh, spin-polarised, light settings) on 32 vCPUs.", "The learned potential PET-OMat, finite-difference Hessian to precondition DFT's relaxation (80 atoms): 12 s on 4 vCPUs (AMD EPYC).", "VASP, optB88-vdW relaxation (80 atoms, 2×2×2 k-mesh, 3 steps): 8.9 min on 32 vCPUs (Intel Xeon).", "VASP, optB88-vdW single point with band energies (80 atoms, 3×3×3 k-mesh, bands at 10 k-points): 8.5 min on 32 vCPUs (AMD EPYC).", "Together these used 14 vCPU-hours."]}}